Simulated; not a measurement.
{"formula": "YVFe4", "space_group": "F-43m", "property": "relaxed structure and formation energy", "method": {"name": "r²SCAN", "program": "dft", "known_error": "On magnetic metals in our tests, it missed measured formation enthalpies by 0.08 eV per atom and volumes by 2% on average. Its competing phases and elements may have used any of our builds. Put on one zero, their energies agreed within 0.13 meV per atom in nine of ten, but about one magnetic run in fifty ended in another state."}, "notes": ["A learned potential took the relaxation's first steps, and DFT finished it. No distortion of lower symmetry was looked for, except any that an order of spins or orbitals brings, so the crystal may be unstable against one.", "The hull is built from a list of measured and predicted phases of these elements, in the same method. Most of those were relaxed by a learned potential and then loosely by DFT, which in a few left the potential's cell as it was.", "In our tests the cohesive energies of 22 transition metals missed by 0.4 eV per atom on average, and a compound carries its elements' errors in proportion.", "The states at the Fermi level are averaged over about 0.1 eV.", "The formation energy is relative to hcp Y (ferromagnetic in r²SCAN, unlike the real metal; the moments lower that metal by about 40 meV per Y atom), bcc V and ferromagnetic bcc Fe.", "Our list of phases has no other structure of this formula, so none was compared.", "r²SCAN puts the magnetic metals Cr, Fe and Co too low in energy beside many of their compounds, so one that has been made can seem unstable, most of all where that element is among its competing phases. In our tests, the formation energies of CoSb, Co₂P, Zr₂Co, HfCo₂, FeGe, FeSi and Cr₃Si lay about 0.1 to 0.2 eV per atom above measured ones, but those of Pt's alloys with Cr or Fe (CrPt₃, FePt, FePt₃ and Fe₃Pt) lay about as far below.", "r²SCAN can give a metal moments that are too large, or that the real one lacks, and can choose the wrong order."], "values": {"formation_energy_eV_per_atom": 0.031, "energy_above_hull_meV_per_atom": 115, "cohesive_energy_eV_per_atom": 4.54, "band_gap_eV": 0.0, "states_at_fermi_level_per_eV_per_atom": 0.71, "unenhanced_sommerfeld_coefficient_mJ_per_K2_per_mol_of_atoms": 1.68, "density_g_per_cm3": 6.78, "volume_Å3_per_atom": 14.83, "magnetic_order": "ferrimagnetic", "kind_of_order_is_decided_in_this_method": true, "net_moment_μB_per_formula_unit": 6.12, "dimensions_of_bonding": 3, "is_polar": false, "nearest_neighbours_Å": {"Fe–Fe": 2.49, "V–Fe": 2.94, "Y–Fe": 2.94}, "neighbours": {"Y": "12 Fe at 2.94 Å and 4 V at 3.07 Å", "V": "12 Fe at 2.94 Å and 4 Y at 3.07 Å", "Fe": "6 Fe (3 at 2.49 and 3 at 2.52 Å), 3 V at 2.94 Å and 3 Y at 2.94 Å [icosahedron]"}, "lowest_mixture_of_other_formulas": [{"formula": "VFe3", "space_group": "Immm", "share_of_atoms": 0.5, "formation_energy_eV_per_atom": -0.115, "structure_is_from": "our own calculations"}, {"formula": "VFe7", "space_group": "I4/mmm", "share_of_atoms": 0.333, "formation_energy_eV_per_atom": -0.08, "structure_is_from": "our own calculations"}, {"formula": "Y", "share_of_atoms": 0.167}], "energy_above_that_mixture_meV_per_atom": 115}, "structure": {"cell": {"a": 7.087}, "sites": [["Y", "4a", 0, 0, 0], ["V", "4c", 0.25, 0.25, 0.25], ["Fe", "16e", 0.6242, 0.6242, 0.6242]], "relaxed_in": "r²SCAN", "before_relaxation": {"source": "a calculated one from the Alexandria database", "space_group": "F-43m", "cell": {"a": 7.018}, "sites": [["Y", "4a", 0, 0, 0], ["V", "4c", 0.25, 0.25, 0.25], ["Fe", "16e", 0.624, 0.624, 0.624]]}}, "run_times": {"relaxation_and_ground_state": ["The learned potential PET-OMat, first guess at the structure, which DFT may not use (6 atoms): 11 s on 4 vCPUs (Intel Xeon).", "r²SCAN single point (6 atoms, 5×5×5 k-mesh, spin-polarised): 16 s on 4 vCPUs (Intel Xeon).", "r²SCAN relaxation (6 atoms, 432 k-points, spin-polarised, 6 steps): 34 s on 4 vCPUs (Intel Xeon).", "r²SCAN relaxation (6 atoms, 432 k-points, spin-polarised, 9 steps): 35 s on 16 vCPUs (Intel Xeon).", "r²SCAN single point, 13 runs: from 7 s (6 atoms, 8×8×8 k-mesh, light settings) to 82 s (6 atoms, 960 k-points, spin-polarised) on 4 vCPUs (Intel Xeon), summing to 7.3 min.", "r²SCAN single point, 2 runs (12 atoms, 256 k-points, spin-polarised, light settings): 13 to 31 s each on 16 vCPUs (Intel Xeon).", "r²SCAN single point with band energies (6 atoms, 1,024 k-points, bands at 96 k-points, spin-polarised): 54 s on 4 vCPUs (Intel Xeon).", "Together these used 58 vCPU-minutes."]}}